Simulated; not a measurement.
{"reaction": "AlMe2(SMe) → AlMe2 + SMe", "what": "Loss of SMe from (methanethiolato)dimethylaluminium as a radical, in the gas", "ligands": {"Me": "methyl", "SMe": "methanethiolato"}, "about": "Each species is calculated as one uncharged molecule in vacuum, in its lowest form found, whatever its form in a real solid, liquid or vapour. Molecules are chosen to fill series, and some have never been made.", "series": ["Loss of SMe from MMe2(SMe) as a radical, in the gas", "Loss of X from AlMe2X as a radical, in the gas", "Loss of SMe from Al(SMe)Z2 as a radical, in the gas"], "method": {"program": "The DFT code, in Gaussian basis sets, with all electrons and scalar relativity (X2C).", "structures": "Shapes, conformers and spins were searched with the learned potential OrbMol-v2. The lowest few of each spin were then relaxed in PBE0-D3(BJ), which also gave the harmonic vibrations. That used x2c-TZVPPall on C and H, and the energies' basis on other atoms.", "energies": "Single points on those structures, each with a search for lower electronic states, in x2c-TZVPPall (quadruple zeta from K on) with added diffuse functions, and with no counterpoise correction. Open shells are unrestricted, and so is a singlet where that lowers it. Each species has the spin that is lowest in ωB97M-V, which is the main method. ωB97M(2) is a double hybrid.", "CCSD(T)": "On restricted Hartree–Fock orbitals, in x2c-TZVPPall, plus MP2's change on going to x2c-QZVPPall with added diffuse functions. Hf to Hg instead have cc-pwCVTZ-PP and cc-pwCVQZ-PP, with core potentials. The valence is correlated, with any shells just under it, and the rest is frozen. It isn't extrapolated to a complete basis.", "thermal_terms": "An ideal gas at 1 bar, of rigid rotors with PBE0-D3(BJ)'s unscaled harmonic vibrations. The entropy of modes under about 100 cm⁻¹ is damped by Grimme's formula. Only one conformer counts, so entropies and free energies of floppy molecules are rough. All the methods share these terms, and the spin–orbit shift.", "charges_and_bond_orders": "Intrinsic charges and spin populations come from the DFT code's own form of intrinsic atomic orbitals, and bond orders are Wiberg–Mayer indices in similar orbitals.", "spin_orbit_coupling": "Only degenerate radicals' first-order lowering is counted, from their PBE0 orbitals, or for a free atom from the DFT code's built-in PBE atom."}, "check_against_measurements": "This reaction counts as unchecked, as the check had too few cases like it. On 36 measured main-group bond enthalpies (nearly all to H, halogens or alkyls, and none of them to Ga or In), ωB97M-V is off by a mean of 10 kJ/mol (3.1%), and passes the marks that were set beforehand.", "check_of_the_search": "Of 139 random reactions that were searched again, with 2.5 times the effort and other random starts, 0 of 263 species and 2 of 32 saddles came out over 4 kJ/mol lower. The largest fall in a barrier was 41 kJ/mol (13%). The reaction enthalpies moved by a mean of 0.1 kJ/mol (0.04%). That leaves out 1 whose repeat hadn't ended.", "products_less_reactants": {"enthalpy_at_298_K_kJ_per_mol": {"ωB97M-V": 389.6, "PBE0-D3(BJ)": 369.6, "r²SCAN-D4": 367.3, "ωB97M(2)": 386.1, "CCSD(T)": 382.8}, "agreement": "The 5 values agree on its sign. They span 22 kJ/mol, or 6% of ωB97M-V's.", "its_parts_kJ_per_mol": {"ωB97M-V electronic energy": 403.8, "spin–orbit shift": -2.2, "PBE0-D3(BJ) zero-point energy": -13.3, "heating to 298 K": 1.4}, "PBE0-D3(BJ)_entropy_at_298_K_J_per_mol_K": 150, "ωB97M-V_Gibbs_energy_at_1_bar_kJ_per_mol": {"298 K": 345, "500 K": 312, "700 K": 280}, "D3(BJ)_dispersion's_part_of_PBE0's_value_kJ_per_mol": 8.7}, "the_broken_bond_in_PBE0-D3(BJ)": {"ligand": "SMe", "distances_Å": {"Al–S": 2.186}, "bond_order": 1.07, "relaxed_force_constant_N_per_m": 214, "ligand's_intrinsic_charge_e": -0.27, "ligand's_Bader_charge_e": -0.78, "electronic_energy_to_part_the_unrelaxed_fragments_kJ_per_mol": 387, "their_relaxation_afterwards_kJ_per_mol": {"the rest": -3, "the ligand": -2}}, "ceilings_on_the_rate": {"method": "A rough ceiling, as no path was searched: the equilibrium constant, times the rate at which the two products would rejoin if every collision of hard spheres 5 Å across did so, and at most kT/h. A barrier to rejoining, a change of spin or the need to line up makes the real rate lower, perhaps by powers of ten. It's the forward rate alone, in the high-pressure limit, so a small molecule at a reactor's pressure can be far slower, and a surface far faster. The rates aren't checked against measurements, and an error of 10 kJ/mol changes one 8-fold at 300 °C. The methods share their entropies, whose error can be tenfold too, and isn't in the spread.", "200 °C": {"log10_of_the_rate_per_s": {"ωB97M-V": -25.1, "PBE0-D3(BJ)": -22.9, "r²SCAN-D4": -22.6, "ωB97M(2)": -24.7, "CCSD(T)": -24.4}, "spread_across_methods_in_powers_of_ten": 2.5, "in_ωB97M-V": {"set_by": "the products' parting", "ΔH_kJ_per_mol": 389, "log10_of_the_prefactor_of_exp(−ΔH/RT)_per_s": 17.8}}, "300 °C": {"log10_of_the_rate_per_s": {"ωB97M-V": -17.6, "PBE0-D3(BJ)": -15.7, "r²SCAN-D4": -15.5, "ωB97M(2)": -17.3, "CCSD(T)": -17.0}, "spread_across_methods_in_powers_of_ten": 2.0, "in_ωB97M-V": {"set_by": "the products' parting", "ΔH_kJ_per_mol": 388, "log10_of_the_prefactor_of_exp(−ΔH/RT)_per_s": 17.8}}, "400 °C": {"log10_of_the_rate_per_s": {"ωB97M-V": -12.3, "PBE0-D3(BJ)": -10.7, "r²SCAN-D4": -10.6, "ωB97M(2)": -12.0, "CCSD(T)": -11.8}, "spread_across_methods_in_powers_of_ten": 1.7, "in_ωB97M-V": {"set_by": "the products' parting", "ΔH_kJ_per_mol": 387, "log10_of_the_prefactor_of_exp(−ΔH/RT)_per_s": 17.7}}}, "species": [{"species": "AlMe2(SMe)", "name": "(methanethiolato)dimethylaluminium", "formula": "C3H9AlS", "spin": "singlet", "starts_relaxed": {"by the learned potential": 24, "by DFT, until clearly higher": 1}, "in_PBE0-D3(BJ)": {"bonds_to_the_centre": [{"ligand": "Me", "count": 2, "distances_Å": {"Al–C": 1.948}, "bond_order": 0.85, "relaxed_force_constant_N_per_m": 233, "ligand's_intrinsic_charge_e": -0.37}, {"ligand": "SMe", "count": 1, "distances_Å": {"Al–S": 2.186}, "bond_order": 1.07, "relaxed_force_constant_N_per_m": 214, "ligand's_intrinsic_charge_e": -0.27}], "angles_degrees": {"C–Al–C": [125], "C–Al–S": [117, 118]}, "centre's_charge_e": {"intrinsic": 1.01, "Bader": 2.27}, "dipole_moment_D": 1.7, "highest_filled_level_eV": -6.86, "orbital_gap_eV": 6.35, "zero_point_energy_kJ_per_mol": 289.2, "entropy_at_298_K_J_per_mol_K": 406, "strongest_harmonic_infrared_bands_[cm⁻¹,km/mol]": [[599, 30], [679, 47], [713, 99], [742, 172], [1218, 49]], "atoms_Å": "Al 0.000 0.000 0.000; C 1.502 0.537 -1.118; H 1.295 0.416 -2.182; H 2.398 -0.044 -0.880; H 1.756 1.588 -0.945; C 0.009 -0.021 1.952; H -0.607 0.790 2.354; H -0.402 -0.953 2.350; H 1.016 0.103 2.357; C -2.961 -1.003 0.327; S -1.830 -0.590 -1.041; H -3.029 -0.189 1.046; H -3.945 -1.169 -0.108; H -2.644 -1.911 0.835"}}, {"species": "AlMe2", "name": "dimethylaluminium", "formula": "C2H6Al", "spin": "doublet", "⟨S²⟩_in_ωB97M-V": 0.751, "starts_relaxed": {"by the learned potential": 16, "by DFT, until clearly higher": 1}, "in_PBE0-D3(BJ)": {"bonds_to_the_centre": [{"ligand": "Me", "count": 2, "distances_Å": {"Al–C": 1.969}, "bond_order": 0.87, "relaxed_force_constant_N_per_m": 207, "ligand's_intrinsic_charge_e": -0.38}], "angles_degrees": {"C–Al–C": [118]}, "centre's_charge_e": {"intrinsic": 0.76, "Bader": 1.49}, "centre's_intrinsic_spin_population": 0.82, "dipole_moment_D": 0.43, "highest_filled_level_eV": -4.98, "orbital_gap_eV": 3.22, "zero_point_energy_kJ_per_mol": 182.5, "entropy_at_298_K_J_per_mol_K": 312, "strongest_harmonic_infrared_bands_[cm⁻¹,km/mol]": [[672, 60], [738, 74], [1185, 15], [3021, 20], [3096, 20]], "atoms_Å": "Al 0.000 0.000 0.000; C 1.318 0.238 1.444; H 0.907 0.658 2.362; H 1.767 -0.732 1.685; H 2.128 0.891 1.100; C 0.656 -0.666 -1.733; H 1.182 -1.616 -1.586; H -0.125 -0.820 -2.479; H 1.383 0.043 -2.143"}}, {"species": "SMe", "name": "methanethiyl radical", "formula": "CH3S", "smiles": "C[S]", "spin": "doublet", "⟨S²⟩_in_ωB97M-V": 0.753}], "run_times": ["search over shapes, conformers and spins, with the learned potential OrbMol-v2, 3 runs (5 to 14 atoms): 11 to 54 s each on 4 vCPUs (AMD EPYC, Intel Xeon).", "PBE0-D3(BJ) relaxations and vibrations, in the DFT code, 3 runs (5 to 14 atoms): 30 to 119 s each on 4 vCPUs (AMD EPYC).", "single points in four functionals, with PBE0's charges and bond orders, in the DFT code, 3 runs (5 to 14 atoms): 24 to 88 s each on 4 vCPUs (AMD EPYC).", "CCSD(T) in a triple-zeta basis, and MP2 in a quadruple-zeta one, in the DFT code (14 atoms): 40 s on 16 vCPUs (AMD EPYC).", "CCSD(T) in a triple-zeta basis, and MP2 in a quadruple-zeta one, in the DFT code (9 atoms): 18 s on 8 vCPUs (AMD EPYC).", "CCSD(T) in a triple-zeta basis, and MP2 in a quadruple-zeta one, in the DFT code (5 atoms): 15 s on 4 vCPUs (AMD EPYC).", "PBE0-D3(BJ) single points of the two unrelaxed fragments, in the DFT code (9 atoms): 9 s on 4 vCPUs (AMD EPYC)."]}